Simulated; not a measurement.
{"formula": "MgVFe4", "space_group": "F-43m", "property": "relaxed structure and formation energy", "method": {"name": "r²SCAN", "program": "dft", "known_error": "On magnetic metals in our tests, it missed measured formation enthalpies by 0.08 eV per atom and volumes by 2% on average. Its competing phases and elements may have used any of our builds. Put on one zero, their energies agreed within 0.13 meV per atom in nine of ten, but about one magnetic run in fifty ended in another state."}, "notes": ["A learned potential took the relaxation's first steps, and DFT finished it. No distortion of lower symmetry was looked for, except any that an order of spins or orbitals brings, so the crystal may be unstable against one.", "The hull is built from a list of measured and predicted phases of these elements, in the same method. Most of those were relaxed by a learned potential and then loosely by DFT, which in a few left the potential's cell as it was.", "In our tests the cohesive energies of 22 transition metals missed by 0.4 eV per atom on average, and a compound carries its elements' errors in proportion.", "The states at the Fermi level are averaged over about 0.1 eV.", "The formation energy is relative to hcp Mg, bcc V and ferromagnetic bcc Fe.", "Our list of phases has no other structure of this formula, so none was compared.", "r²SCAN puts the magnetic metals Cr, Fe and Co too low in energy beside many of their compounds, so one that has been made can seem unstable, most of all where that element is among its competing phases. In our tests, the formation energies of CoSb, Co₂P, Zr₂Co, HfCo₂, FeGe, FeSi and Cr₃Si lay about 0.1 to 0.2 eV per atom above measured ones, but those of Pt's alloys with Cr or Fe (CrPt₃, FePt, FePt₃ and Fe₃Pt) lay about as far below.", "r²SCAN can give a metal moments that are too large, or that the real one lacks, and can choose the wrong order."], "structure": {"cell": {"a": 6.852}, "sites": [["Mg", "4a", 0, 0, 0], ["V", "4c", 0.25, 0.25, 0.25], ["Fe", "16e", 0.6258, 0.6258, 0.6258]], "relaxed_in": "r²SCAN", "before_relaxation": {"source": "a calculated one from the Alexandria database", "space_group": "F-43m", "cell": {"a": 6.757}, "sites": [["Mg", "4a", 0, 0, 0], ["V", "4c", 0.25, 0.25, 0.25], ["Fe", "16e", 0.6253, 0.6253, 0.6253]]}}, "values": {"formation_energy_eV_per_atom": 0.032, "energy_above_hull_meV_per_atom": 116, "cohesive_energy_eV_per_atom": 4.14, "band_gap_eV": 0.0, "states_at_fermi_level_per_eV_per_atom": 0.32, "unenhanced_sommerfeld_coefficient_mJ_per_K2_per_mol_of_atoms": 0.75, "density_g_per_cm3": 6.17, "volume_Å3_per_atom": 13.4, "magnetic_order": "ferrimagnetic", "kind_of_order_is_decided_in_this_method": true, "net_moment_μB_per_formula_unit": 6.97, "dimensions_of_bonding": 3, "is_polar": false, "nearest_neighbours_Å": {"Fe–Fe": 2.41, "Mg–Fe": 2.84, "V–Fe": 2.84}, "neighbours": {"Mg": "12 Fe at 2.84 Å and 4 V at 2.97 Å", "V": "12 Fe at 2.84 Å and 4 Mg at 2.97 Å", "Fe": "6 Fe (3 at 2.41 and 3 at 2.44 Å), 3 Mg at 2.84 Å and 3 V at 2.84 Å [icosahedron]"}, "lowest_mixture_of_other_formulas": [{"formula": "VFe3", "space_group": "Immm", "share_of_atoms": 0.5, "formation_energy_eV_per_atom": -0.115, "structure_is_from": "our own calculations"}, {"formula": "VFe7", "space_group": "I4/mmm", "share_of_atoms": 0.333, "formation_energy_eV_per_atom": -0.08, "structure_is_from": "our own calculations"}, {"formula": "Mg", "share_of_atoms": 0.167}], "energy_above_that_mixture_meV_per_atom": 116}, "run_times": {"relaxation_and_ground_state": ["The learned potential PET-OMat, first guess at the structure, which DFT may not use (6 atoms): 9 s on 4 vCPUs (AMD EPYC).", "r²SCAN single point (6 atoms, 5×5×5 k-mesh, spin-polarised): 12 s on 4 vCPUs (AMD EPYC).", "r²SCAN relaxation (6 atoms, 8×8×8 k-mesh, spin-polarised, 6 steps): 18 s on 4 vCPUs (AMD EPYC).", "r²SCAN relaxation (6 atoms, 8×8×8 k-mesh, spin-polarised, 10 steps): 15 s on 16 vCPUs (AMD EPYC).", "r²SCAN single point, 13 runs: from 6 s (6 atoms, 8×8×8 k-mesh, light settings) to 38 s (6 atoms, 1,152 k-points, spin-polarised) on 4 vCPUs (AMD EPYC), summing to 3.5 min.", "r²SCAN single point (12 atoms, 256 k-points, spin-polarised, light settings): 17 s on 16 vCPUs (AMD EPYC).", "r²SCAN single point with band energies (6 atoms, 10×10×10 k-mesh, bands at 108 k-points, spin-polarised): 22 s on 4 vCPUs (AMD EPYC).", "Together these used 27 vCPU-minutes."]}}